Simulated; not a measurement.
{"material": "Pt₃Zn on 6H-SiC(000-1)", "family": "contacts to silicon carbide", "design": {"semiconductor": "6H-SiC", "face": "(000-1)", "contact": "Pt3Zn"}, "name": "Pt₃Zn on 6H-SiC(000-1)", "semiconductor": "6H-SiC", "semiconductor_face": "(000-1)", "contact": "Pt3Zn", "contact_structure": "relaxed from COD 1522607", "contact_space_group": "Pm-3m", "spin": "none, so any magnetic order is left out", "terminating_element": null, "segregated_element": null, "method": "Periodic cells of alternating semiconductor and contact, each with two interfaces and its own orientation of the contact, which takes the strain. The learned potential PET-MAD chose each cell's endings and arrangement. Our DFT code then relaxed all but the semiconductor's middle in r²SCAN (PAW, 480 eV). A barrier joins r²SCAN's Fermi level to the bulk's HSE06 band edges through the electrostatic potential in that middle, with spin–orbit coupling in the valence edge. It is the named face's, and the interface energy is the mean of that face's and the opposite one's. The interface energy is against the bulk semiconductor and the strained contact, whose strain energy is the learned potential's, at the chemical potentials given, which are in the middle of any range that is left free, and against the pure element for any added atoms. That with no reservoir has each cell at the potentials that favour it least, of those that the two crystals allow. A relaxation has settled once its forces are under 0.12 eV/Å and the next step promises under 0.03 eV, or once they are under 0.35 eV/Å and two steps have gained under 0.03 eV.", "check_against_measurements": {"summary": "This method failed its comparison with measurements on such contacts. Against 8 published barriers of cleanly laid or reacted contacts on bare 6H-SiC, it was 0.39 eV off (root mean square), and 0.18 eV too high on average. Seven more, on oxygen-covered 3C-SiC, were 0.71 eV too low. Over all 15, the difference between two contacts was 0.51 eV off, which is worse than the 0.41 eV of predicting none, and had the right sign in only 12 of 23 pairs that differ by 0.2 eV or more. Most compounds, and interface energies, are unchecked. The calculated gaps are 0.11 to 0.14 eV under the measured ones in Hara's thesis (Kyoto University). So these values are this method's, and aren't known to be a real contact's.", "properties": {}}, "notes": ["on this polar face the barrier is rough, as the potential's slope in the semiconductor's middle is followed in a straight line to the face", "every interface is clean and at 0 K; the search lets the outer 3 to 4 Å of each crystal mix, which for a reactive metal can take up most or all of the contact, as that may be only 11 Å thick", "the search is short and can miss the lowest arrangement, and the barriers have no image lowering or band bending", "the k-mesh is shifted to leave out the zone's centre, so states at a band's very edge aren't sampled; a negative barrier means that the Fermi level lies in the band, and its size is rough", "VASP supplied the band edges' small steps from the k-mesh to the true extrema, and the spin–orbit shift", "the search could add or remove outer atoms, so the element that meets the contact needn't be the one that usually ends this face"], "caution": "Some of these results are doubtful; see the notes after them.", "electron_barrier_eV": 0.83, "hole_barrier_eV": 2.08, "hse06_band_gap_eV": 2.91, "interface_energy_J_per_m2": -0.61, "interface_energy_with_no_reservoir_J_per_m2": 0.36, "values_are": "means over the cells", "cells_without_a_result": 0, "barrier_standard_error_eV": 0.27, "barrier_standard_error_is": "from the 0.27 eV by which such a contact's cells usually scatter", "chemical_potentials_against_the_elements_eV": {"Si": -0.36, "C": -0.36, "Pt": -0.24, "Zn": -0.73}, "cells": [{"contact_face": "(111)", "contact_strains_percent": [-3.3, -3.3], "area_angstrom2": 24.6, "formula": "C27Pt17Si32Zn4", "electron_barrier_eV": 0.83, "hole_barrier_eV": 2.08, "interface_energy_J_per_m2": -0.61, "rough_electron_barrier_at_the_opposite_face_eV": 1.62, "k_mesh": [6, 6, 1], "largest_force_eV_per_angstrom": 0.114, "relaxation_settled": true, "thickest_mixed_layer_angstrom": 2.7, "contact_atoms": 21, "contact_atoms_over_3.6_angstrom_from_the_semiconductors": 5, "structure_from_the_learned_potential": {"lattice_angstrom": [[4.615, 2.664, 0.0], [-4.615, 2.664, 0.0], [0.673, 2.909, 38.276]], "species": ["Zn", "Pt", "Pt", "Pt", "Si", "Pt", "Pt", "Pt", "Si", "Si", "Si", "C", "C", "C", "Si", "Si", "Si", "C", "C", "C", "Si", "Si", "Si", "C", "C", "C", "Si", "Si", "Si", "C", "C", "C", "Si", "Si", "Si", "C", "C", "C", "Si", "Si", "Si", "C", "C", "C", "Si", "Si", "Si", "C", "C", "C", "Si", "Si", "Si", "C", "C", "C", "Si", "Si", "Si", "C", "C", "C", "Si", "Si", "Si", "Pt", "Pt", "Pt", "Pt", "Pt", "Zn", "Si", "Zn", "Pt", "Pt", "Pt", "Zn", "Pt", "Pt", "Pt"], "cartesian_positions_angstrom": [[-1.539, 2.675, -15.284], [3.061, 2.779, -15.234], [0.858, 1.306, -15.244], [0.684, 3.944, -15.212], [-0.001, 0.013, -13.294], [2.634, 1.536, -12.713], [-2.635, 1.534, -12.71], [0.0, 2.295, -12.71], [-3.048, 1.772, -10.412], [-1.558, 4.424, -10.412], [-0.006, 1.806, -10.411], [0.003, 3.576, -9.762], [3.093, 3.543, -9.759], [1.519, 0.884, -9.761], [0.002, 3.561, -7.874], [-3.082, 3.553, -7.873], [3.083, 3.551, -7.872], [-1.537, 2.667, -7.252], [1.539, 2.667, -7.248], [0.001, 5.331, -7.238], [-1.536, 2.666, -5.355], [0.002, 0.002, -5.351], [1.54, 2.666, -5.354], [1.54, 0.889, -4.718], [-1.537, 0.89, -4.718], [0.002, 3.553, -4.718], [1.538, 0.888, -2.831], [-1.538, 0.888, -2.831], [0.0, 3.553, -2.831], [0.0, 1.776, -2.204], [1.538, 4.441, -2.204], [-1.538, 4.441, -2.204], [0.0, 1.776, -0.317], [1.538, 4.441, -0.317], [-1.538, 4.441, -0.317], [-1.538, 2.664, 0.307], [0.0, 0.0, 0.307], [1.538, 2.664, 0.307], [-1.538, 2.664, 2.2], [0.0, 0.0, 2.2], [1.538, 2.664, 2.2], [0.0, 1.776, 2.831], [1.538, 4.441, 2.831], [-1.538, 4.441, 2.831], [0.0, 1.776, 4.716], [1.538, 4.439, 4.716], [-1.539, 4.44, 4.716], [1.538, 0.885, 5.347], [-1.537, 0.889, 5.348], [-0.002, 3.553, 5.349], [-3.076, 3.543, 7.228], [-1.535, 0.885, 7.23], [-0.003, 3.549, 7.231], [1.539, 2.657, 7.841], [0.001, -0.004, 7.876], [-1.539, 2.66, 7.879], [1.54, 2.656, 9.709], [0.001, -0.004, 9.77], [-1.537, 2.66, 9.774], [0.014, 3.544, 10.379], [3.065, 3.541, 10.38], [1.538, 0.89, 10.398], [0.307, 3.399, 12.23], [2.786, 3.386, 12.236], [1.53, 1.193, 12.26], [-1.264, 4.263, 13.676], [-0.278, 1.625, 13.676], [-3.096, 2.073, 13.812], [1.486, 2.041, 15.939], [-1.056, 2.937, 16.044], [-0.718, 0.322, 15.958], [-3.071, 1.709, 16.337], [0.569, 2.817, 18.426], [-1.754, 4.18, 18.393], [2.914, 4.169, 18.362], [0.569, 5.473, 18.199], [-2.412, 2.86, 20.648], [-0.088, 1.523, 20.683], [-0.086, 4.194, 20.652], [2.216, 2.858, 20.715]]}, "structure_relaxed_in_r2scan": {"lattice_angstrom": [[4.615, 2.664, 0.0], [-4.615, 2.664, 0.0], [0.665, 2.937, 38.288]], "species": ["Zn", "Pt", "Pt", "Pt", "Si", "Pt", "Pt", "Pt", "Si", "Si", "Si", "C", "C", "C", "Si", "Si", "Si", "C", "C", "C", "Si", "Si", "Si", "C", "C", "C", "Si", "Si", "Si", "C", "C", "C", "Si", "Si", "Si", "C", "C", "C", "Si", "Si", "Si", "C", "C", "C", "Si", "Si", "Si", "C", "C", "C", "Si", "Si", "Si", "C", "C", "C", "Si", "Si", "Si", "C", "C", "C", "Si", "Si", "Si", "Pt", "Pt", "Pt", "Pt", "Pt", "Zn", "Si", "Zn", "Pt", "Pt", "Pt", "Zn", "Pt", "Pt", "Pt"], "cartesian_positions_angstrom": [[-1.54, 2.674, -15.255], [3.055, 2.782, -15.24], [0.859, 1.305, -15.259], [0.679, 3.938, -15.209], [0.001, 0.008, -13.273], [2.653, 1.535, -12.712], [-2.646, 1.54, -12.698], [-0.0, 2.276, -12.706], [-3.054, 1.774, -10.405], [-1.557, 4.427, -10.411], [-0.005, 1.805, -10.409], [0.003, 3.577, -9.759], [3.092, 3.542, -9.762], [1.519, 0.886, -9.758], [0.002, 3.563, -7.872], [-3.084, 3.553, -7.872], [3.083, 3.549, -7.874], [-1.538, 2.666, -7.25], [1.539, 2.667, -7.246], [0.001, 5.332, -7.23], [-1.538, 2.666, -5.356], [0.0, 0.002, -5.347], [1.539, 2.666, -5.354], [1.54, 0.89, -4.716], [-1.539, 0.89, -4.715], [0.0, 3.553, -4.716], [1.538, 0.888, -2.831], [-1.538, 0.888, -2.831], [0.0, 3.553, -2.831], [0.0, 1.776, -2.204], [1.538, 4.441, -2.204], [-1.538, 4.441, -2.204], [0.0, 1.776, -0.317], [1.538, 4.441, -0.317], [-1.538, 4.441, -0.317], [-1.538, 2.664, 0.307], [0.0, 0.0, 0.307], [1.538, 2.664, 0.307], [-1.538, 2.664, 2.2], [0.0, 0.0, 2.2], [1.538, 2.664, 2.2], [0.0, 1.776, 2.831], [1.538, 4.441, 2.831], [-1.538, 4.441, 2.831], [0.0, 1.772, 4.715], [1.539, 4.435, 4.715], [-1.538, 4.436, 4.715], [1.538, 0.88, 5.345], [-1.536, 0.883, 5.347], [-0.001, 3.548, 5.347], [-3.076, 3.537, 7.228], [-1.534, 0.88, 7.231], [-0.003, 3.544, 7.232], [1.539, 2.65, 7.835], [0.002, -0.01, 7.87], [-1.539, 2.654, 7.872], [1.541, 2.646, 9.707], [0.001, -0.014, 9.77], [-1.537, 2.647, 9.774], [0.014, 3.534, 10.37], [3.066, 3.53, 10.377], [1.54, 0.877, 10.391], [0.3, 3.391, 12.22], [2.797, 3.366, 12.238], [1.528, 1.162, 12.255], [-1.284, 4.239, 13.682], [-0.26, 1.619, 13.674], [-3.102, 2.02, 13.826], [1.537, 2.151, 15.854], [-1.007, 3.03, 16.087], [-0.678, 0.405, 15.98], [-3.03, 1.802, 16.349], [0.54, 2.812, 18.436], [-1.793, 4.193, 18.405], [2.888, 4.176, 18.374], [0.542, 5.472, 18.228], [-2.416, 2.866, 20.682], [-0.104, 1.53, 20.697], [-0.098, 4.205, 20.667], [2.202, 2.859, 20.731]]}}], "notes_on_the_results": {"notes": ["in its cell the two crystals have mixed, so the interface isn't abrupt: the barrier there is that of the mixed layer found, and not of the contact's own crystal and face, and the interface energy includes the heat of that reaction, as far as this thin cell and short search let it go", "the search could add or remove atoms at the chemical potentials given, as if from a reservoir, and the interface energy includes what that gained; had the two crystals been their only source, with pure elements left over, the same cells would give 0.36 J/m², or less if those elements reacted in turn"]}, "run_times": ["structure search with the learned potential PET-MAD, 3 runs (80 to 221 atoms): 373 to 998 s each on 16 vCPUs (AMD EPYC).", "r²SCAN relaxation in our DFT code (80 atoms): 77 s on 16 vCPUs (Intel Xeon).", "r²SCAN single point in our DFT code (80 atoms): 195 s on 16 vCPUs (Intel Xeon)."]}